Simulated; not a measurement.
{"formula": "Sr2Pt3Zn6", "space_group": "P-62m", "property": "plasma frequency and Fermi velocity", "method": {"name": "r²SCAN", "program": "The DFT code and BoltzTraP2 26.3.1", "known_error": "In our tests on 28 metals, its plasma frequencies missed the measured ones by 13% in the median and were mostly too high, most of all in the magnets Fe and FeSn, at 1.7 and 2.6 times the measured."}, "notes": ["BoltzTraP2 interpolated the bands from 528 irreducible k-points. The sums over the Fermi surface are at 300 K, without spin–orbit coupling. The plasma frequency is Drude's, unscreened. All electrons are taken to have one mean free path λ, which isn't calculated. Correlations that make electrons heavier are left out."], "structure": {"cell": {"a": 7.73, "c": 4.178}, "sites": [["Sr", "2c", "1/3", "2/3", 0], ["Pt", "3g", 0.3744, 0, 0.5], ["Zn", "3f", 0.189, 0, 0], ["Zn", "3g", 0.712, 0, 0.5]], "relaxed_in": "r²SCAN", "starting_structure": "a calculated one from the Alexandria database"}, "values": {"plasma_frequency_eV": 5.02, "rms_fermi_velocity_1e5_m_per_s": 7.81, "resistivity_times_mean_free_path_1e-16_ohm_m2": 16.0, "lowest_plasma_frequency_eV": 4.77, "highest_plasma_frequency_eV": 5.13, "resistivity_times_mean_free_path_along_best_axis_1e-16_ohm_m2": 15.8, "resistivity_times_mean_free_path_along_worst_axis_1e-16_ohm_m2": 16.3}, "ground_state": {"method": "r²SCAN", "program": "dft", "energy_above_hull_meV_per_atom": 71, "magnetic_order": "none"}, "notes_on_the_results": {"notes": ["The plasma frequency is 5.13 eV in the ab plane and 4.77 along c, with a root mean square of 5.02. On their own k-mesh, these sums have 0.31 states per eV and atom at the Fermi level.", "The resistivity times λ is 15.8 × 10⁻¹⁶ Ω m² in the ab plane and 16.3 along c, with a harmonic mean of 16.0."]}, "run_times": {"this_property": ["r²SCAN single point with band energies (11 atoms, 250 k-points, bands at 42 k-points): 22 s on 4 vCPUs (AMD EPYC).", "r²SCAN single point with band energies, 6 runs (11 atoms, 250 k-points): from 15 s (bands at 108 k-points) to 30 s (bands at 528 k-points) on 16 vCPUs (AMD EPYC), summing to 2.3 min.", "BoltzTraP2, band interpolation and Boltzmann transport, 4 runs (11 atoms): from 8 s (6 bands, 42 irreducible k-points) to 12 s (7 bands, 528 irreducible k-points) on 4 vCPUs (AMD EPYC), summing to 38 s.", "Together these used 41 vCPU-minutes."]}}